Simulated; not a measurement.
{"material": "amorphous SiO₂/largely crystalline HfO₂ with an oxide layer of 50% Rb and 50% Ta", "family": "dipole layers between amorphous silica and largely crystalline hafnia", "design": {"dopant": "Rb", "codopant": "Ta", "share": 50}, "added_cations_1e14_per_cm2": {"Rb": 3.63, "Ta": 3.63}, "method": "Learned potentials made this structure. NEP89 quenched the two films, and PET-MAD relaxed them, and then, with every mass set to 25 u, melted the middle of the stack at 5000 K, held it at 3200 K for 4.5 ps, cooled it to 1400 K in 9 ps and then to 100 K, and relaxed it. r²SCAN at 500 eV (PAW, Γ point, dipole correction) then relaxed it for up to 12 steps, towards 0.12 eV/Å. Atoms tagged 0 stayed where the potentials put them, and those tagged 2 moved as one body. The undoped stacks' and crystalline oxides' values were calculated beforehand in the DFT code, with the same PAW files. A threshold shift is the vacuum step of a blank, which is the same stack with a layer of HfO₂, less this stack's.", "check_against_measurements": "This method missed its check: for six elements, differences between mean shifts were 0.32 V off, where 0.25 was allowed and predicting no change gives 0.44. That supports a large change's direction, and not its size. The other quantities are unchecked. No measured shift was compared for Rb.", "limits": "There is no silicon channel, gate metal or fixed charge, and the layer was put at the interface by hand. The potentials have no explicit long-range electrostatics. PET-MAD's energies favour large dipoles more than r²SCAN's do, so it probably exaggerates differences between layers. The slab's free faces can set its gap. The melt's height is fixed by an assumed volume for each oxide, which the added thickness mostly repeats.", "note": "This is one small glass. Its step scatters from glass to glass by 0.6 to 1.2 V, depending on the layer, so only the mean of many is a prediction. A state's shares are as the DFT code divides it among the atoms, and another division would give other shares.", "zero_of_the_shifts": "The blank only adds HfO₂ to HfO₂, which should shift nothing, yet its vacuum step lies 0.26 ± 0.05 V from that of the stack with no layer, for an unknown cause. So the zero of these shifts is unsure by about that much, and those from the blank were mostly more negative than the measured ones.", "threshold_shift_of_all_cells_V": {"mean": -1.18, "standard_error": 0.084, "cells": 128, "mean_from_the_stack_with_no_layer": -0.916}, "r2SCAN": {"vacuum_step_hafnia_less_silica_eV": -1.423, "slab_gap_eV": 2.898, "highest_filled_state_shares": {"O": 0.94, "Si": 0.05, "Hf": 0.0, "Ta": 0.01, "Rb": 0.01}, "lowest_empty_state_shares": {"O": 0.4, "Si": 0.0, "Hf": 0.6, "Ta": 0.0, "Rb": 0.0}, "threshold_shift_V": -0.473, "largest_force_left_eV_per_angstrom": 0.111, "dopants": {"Rb": {"effective_coordination_number": 6.92, "oxygen_bond_angstrom": 3.0, "share_of_its_oxygens_on_Si": 0.52, "share_of_its_oxygens_on_Hf": 0.48}, "Ta": {"effective_coordination_number": 4.93, "oxygen_bond_angstrom": 1.937, "share_of_its_oxygens_on_Si": 0.11, "share_of_its_oxygens_on_Hf": 0.72}}, "Si_O_Si_bridges": 44, "oxygens_on_one_Si": 8, "O_O_bonds": 0}, "structure_from_the_learned_potentials": {"cell_angstrom": [10.5, 10.5, 30.0], "elements": "O O O O Si Si O Si Si Si Si O O Si O O O O Si O O O Si O O O Si Si O Si Si Si Si O O O O Si O O O Si O Si O O O O Si O O O O O O Si Si O Si O O O O O Si O O O O Si O O Hf O O O O O O O O O O O O O O Hf O Hf O Hf O O Hf O O O O O Hf Hf O Hf O O O O O Hf O Hf Hf Hf O Hf O Hf O Hf O O O O O O Hf Hf Hf O Hf O O O Hf Hf Hf O O O O Hf Hf O Ta O O O Rb Ta O Ta O O O O Rb O O Ta O Rb O Rb", "tags": "11100110101111110100100100100100010101110111101110000011010011101010010111211112112221122211221212112121222222211222121212121112221211212112111211111111111111111111", "positions_angstrom": [[1.395, 3.546, 10.916], [8.904, 9.793, 12.049], [9.939, 7.27, 12.357], [1.158, 9.436, 7.433], [10.282, 9.322, 8.239], [5.81, 7.521, 12.765], [2.331, 1.544, 12.267], [3.871, 9.848, 6.747], [0.38, 3.749, 14.749], [7.702, 5.45, 6.698], [3.42, 0.431, 9.509], [5.005, 7.039, 11.391], [1.345, 6.296, 10.901], [7.395, 10.25, 12.253], [2.842, 8.09, 15.607], [8.32, 4.419, 12.763], [6.388, 6.367, 6.499], [9.439, 8.283, 18.915], [8.786, 3.986, 9.091], [4.925, 8.612, 6.577], [10.183, 4.727, 9.416], [4.45, 1.598, 9.068], [5.206, 7.167, 7.26], [10.492, 1.126, 11.22], [5.641, 7.363, 8.825], [8.546, 9.056, 5.659], [3.116, 8.236, 14.058], [4.771, 2.083, 7.555], [7.656, 3.997, 5.964], [1.153, 4.921, 10.033], [1.164, 9.407, 5.821], [3.706, 4.853, 8.155], [9.131, 0.048, 6.062], [4.719, 5.016, 9.444], [3.899, 6.18, 7.219], [8.109, 3.352, 10.386], [9.299, 10.493, 7.691], [7.357, 4.218, 11.531], [4.698, 1.319, 12.962], [4.652, 7.612, 13.927], [9.624, 7.906, 7.778], [10.295, 10.018, 11.264], [2.162, 7.289, 13.133], [6.141, 1.698, 12.371], [3.786, 10.295, 10.954], [0.422, 7.996, 5.413], [1.999, 1.22, 9.665], [6.881, 5.548, 10.721], [5.58, 6.27, 10.063], [3.931, 3.467, 7.323], [6.352, 2.299, 7.423], [4.395, 0.877, 6.512], [0.125, 0.099, 5.355], [2.744, 9.601, 5.562], [7.226, 0.962, 13.407], [1.382, 1.92, 11.017], [9.46, 7.758, 6.143], [6.648, 0.725, 11.137], [7.792, 2.586, 6.769], [8.871, 6.288, 5.922], [6.926, 6.542, 13.288], [6.112, 3.286, 12.086], [6.435, 8.998, 12.519], [8.246, 1.367, 5.78], [3.466, 0.408, 12.439], [8.867, 2.793, 7.98], [0.179, 5.12, 13.91], [2.251, 5.004, 8.854], [7.91, 5.144, 8.304], [0.99, 7.468, 12.024], [3.472, 9.816, 8.335], [10.208, 9.387, 9.799], [9.958, 0.952, 20.623], [3.631, 0.953, 18.586], [1.513, 9.479, 24.642], [8.795, 0.771, 18.955], [1.648, 7.56, 20.022], [0.693, 9.952, 20.545], [3.743, 4.059, 18.861], [6.756, 5.981, 24.645], [9.83, 3.993, 16.064], [0.453, 2.7, 20.604], [1.828, 7.728, 22.825], [9.571, 9.484, 24.592], [9.567, 5.988, 24.599], [3.547, 9.502, 20.945], [6.156, 0.302, 19.107], [5.608, 0.731, 24.213], [4.358, 4.238, 22.632], [8.2, 5.984, 23.123], [3.835, 7.907, 18.415], [3.611, 7.548, 20.303], [4.358, 0.731, 22.627], [7.083, 4.233, 22.829], [6.914, 6.358, 19.182], [7.082, 0.732, 22.829], [5.235, 6.151, 20.333], [4.314, 5.991, 24.59], [0.232, 5.223, 19.785], [5.055, 9.631, 16.41], [5.612, 4.232, 24.216], [4.332, 0.819, 20.407], [7.082, 7.733, 22.831], [4.876, 4.193, 20.541], [1.831, 0.731, 22.825], [9.61, 0.732, 22.639], [9.57, 2.482, 24.594], [6.757, 9.483, 24.645], [1.828, 4.235, 22.819], [2.946, 9.48, 23.109], [4.315, 9.484, 24.582], [7.3, 2.281, 19.094], [4.585, 7.665, 16.662], [0.365, 0.73, 24.22], [9.609, 4.235, 22.64], [5.607, 7.732, 24.217], [9.06, 3.422, 18.666], [0.366, 4.231, 24.22], [3.981, 5.512, 16.316], [0.363, 7.73, 24.223], [10.255, 9.072, 16.046], [1.512, 5.977, 24.643], [8.596, 9.613, 20.974], [1.512, 2.484, 24.636], [7.774, 9.012, 17.299], [1.434, 3.864, 18.006], [8.972, 6.119, 13.577], [2.948, 5.982, 23.112], [8.198, 9.483, 23.121], [4.315, 2.483, 24.581], [9.135, 4.276, 20.541], [6.756, 2.482, 24.64], [8.344, 6.061, 20.98], [6.832, 4.291, 19.614], [8.2, 2.482, 23.119], [10.422, 8.141, 20.626], [2.947, 2.484, 23.107], [4.137, 2.526, 16.301], [5.716, 2.315, 20.493], [9.61, 7.729, 22.639], [2.935, 5.544, 20.971], [1.886, 4.002, 20.013], [5.043, 0.902, 17.195], [4.357, 7.731, 22.629], [3.138, 3.995, 16.863], [0.175, 2.365, 14.092], [8.356, 2.404, 21.045], [8.583, 5.893, 18.06], [1.738, 9.592, 17.736], [10.162, 4.859, 17.701], [3.157, 9.766, 13.513], [7.727, 9.517, 19.108], [8.623, 6.818, 15.397], [6.589, 8.249, 19.811], [0.361, 6.519, 17.149], [6.12, 6.627, 17.418], [3.239, 4.526, 13.035], [1.893, 3.931, 15.445], [3.187, 2.561, 20.971], [9.335, 7.792, 16.829], [6.663, 2.097, 17.249], [6.749, 4.48, 15.717], [1.043, 9.113, 11.802], [8.994, 0.975, 15.644]]}, "structure_after_r2SCAN": {"cell_angstrom": [10.5, 10.5, 30.0], "elements": "O O O O Si Si O Si Si Si Si O O Si O O O O Si O O O Si O O O Si Si O Si Si Si Si O O O O Si O O O Si O Si O O O O Si O O O O O O Si Si O Si O O O O O Si O O O O Si O O Hf O O O O O O O O O O O O O O Hf O Hf O Hf O O Hf O O O O O Hf Hf O Hf O O O O O Hf O Hf Hf Hf O Hf O Hf O Hf O O O O O O Hf Hf Hf O Hf O O O Hf Hf Hf O O O O Hf Hf O Ta O O O Rb Ta O Ta O O O O Rb O O Ta O Rb O Rb", "tags": "11100110101111110100100100100100010101110111101110000011010011101010010111211112112221122211221212112121222222211222121212121112221211212112111211111111111111111111", "positions_angstrom": [[1.4, 3.501, 10.926], [8.892, 9.722, 12.018], [9.992, 7.185, 12.575], [1.158, 9.436, 7.433], [10.282, 9.322, 8.239], [5.838, 7.479, 12.781], [2.329, 1.488, 12.306], [3.871, 9.848, 6.747], [0.355, 3.619, 15.054], [7.702, 5.45, 6.698], [3.434, 0.418, 9.52], [5.041, 7.014, 11.398], [1.322, 6.231, 10.978], [7.393, 10.208, 12.242], [2.922, 8.029, 15.686], [8.363, 4.402, 12.773], [6.388, 6.367, 6.499], [9.419, 8.166, 19.188], [8.786, 3.986, 9.091], [4.925, 8.612, 6.577], [10.195, 4.711, 9.416], [4.45, 1.598, 9.068], [5.206, 7.167, 7.26], [10.503, 1.078, 11.275], [5.641, 7.363, 8.825], [8.546, 9.056, 5.659], [3.181, 8.18, 14.127], [4.771, 2.083, 7.555], [7.656, 3.997, 5.964], [1.162, 4.886, 10.05], [1.164, 9.407, 5.821], [3.706, 4.853, 8.155], [9.131, 0.048, 6.062], [4.734, 5.011, 9.43], [3.899, 6.18, 7.219], [8.137, 3.342, 10.394], [9.299, 10.493, 7.691], [7.388, 4.204, 11.545], [4.716, 1.298, 12.958], [4.68, 7.541, 13.926], [9.624, 7.906, 7.778], [10.305, 9.967, 11.278], [2.183, 7.248, 13.217], [6.163, 1.664, 12.366], [3.797, 10.277, 10.967], [0.422, 7.996, 5.413], [2.002, 1.182, 9.692], [6.896, 5.522, 10.722], [5.599, 6.255, 10.061], [3.931, 3.467, 7.323], [6.352, 2.299, 7.423], [4.395, 0.877, 6.512], [0.125, 0.099, 5.355], [2.744, 9.601, 5.562], [7.249, 0.92, 13.395], [1.392, 1.873, 11.048], [9.46, 7.758, 6.143], [6.65, 0.684, 11.128], [7.792, 2.586, 6.769], [8.871, 6.288, 5.922], [6.982, 6.534, 13.322], [6.152, 3.253, 12.096], [6.43, 8.972, 12.54], [8.246, 1.367, 5.78], [3.484, 0.363, 12.464], [8.867, 2.793, 7.98], [0.111, 4.991, 14.218], [2.251, 5.004, 8.854], [7.91, 5.144, 8.304], [1.005, 7.408, 12.114], [3.472, 9.816, 8.335], [10.242, 9.376, 9.799], [9.951, 0.815, 20.953], [3.598, 0.807, 18.935], [1.537, 9.35, 24.976], [8.78, 0.65, 19.283], [1.599, 7.397, 20.383], [0.654, 9.797, 20.841], [3.73, 3.92, 19.161], [6.78, 5.852, 24.978], [9.82, 3.812, 16.384], [0.45, 2.564, 20.9], [1.852, 7.6, 23.159], [9.595, 9.355, 24.926], [9.591, 5.859, 24.933], [3.542, 9.364, 21.268], [6.138, 0.174, 19.432], [5.632, 0.602, 24.547], [4.382, 4.109, 22.966], [8.224, 5.855, 23.457], [3.707, 7.774, 18.702], [3.562, 7.422, 20.606], [4.382, 0.602, 22.961], [7.108, 4.104, 23.163], [6.88, 6.239, 19.469], [7.107, 0.603, 23.162], [5.184, 6.038, 20.581], [4.338, 5.862, 24.924], [0.216, 5.088, 20.079], [5.007, 9.517, 16.781], [5.636, 4.104, 24.55], [4.331, 0.691, 20.738], [7.106, 7.604, 23.165], [4.856, 4.072, 20.858], [1.855, 0.602, 23.159], [9.634, 0.604, 22.972], [9.594, 2.353, 24.928], [6.781, 9.354, 24.979], [1.852, 4.106, 23.153], [2.97, 9.351, 23.443], [4.339, 9.355, 24.916], [7.289, 2.169, 19.422], [4.503, 7.55, 16.975], [0.389, 0.602, 24.554], [9.633, 4.106, 22.974], [5.632, 7.603, 24.551], [9.037, 3.31, 18.994], [0.39, 4.102, 24.554], [3.948, 5.413, 16.621], [0.387, 7.601, 24.557], [10.181, 8.906, 16.262], [1.536, 5.848, 24.977], [8.583, 9.488, 21.29], [1.537, 2.356, 24.97], [7.744, 8.885, 17.588], [1.424, 3.766, 18.3], [8.975, 6.032, 13.747], [2.972, 5.853, 23.445], [8.222, 9.354, 23.455], [4.339, 2.354, 24.915], [9.139, 4.151, 20.874], [6.781, 2.353, 24.974], [8.372, 5.952, 21.297], [6.818, 4.183, 19.945], [8.224, 2.353, 23.453], [10.366, 7.992, 20.924], [2.971, 2.355, 23.441], [4.106, 2.396, 16.639], [5.705, 2.195, 20.81], [9.634, 7.6, 22.973], [2.929, 5.395, 21.289], [1.88, 3.872, 20.316], [5.021, 0.784, 17.556], [4.381, 7.602, 22.963], [3.112, 3.882, 17.162], [0.181, 2.243, 14.366], [8.358, 2.276, 21.374], [8.525, 5.758, 18.31], [1.658, 9.524, 17.955], [10.127, 4.723, 18.005], [3.201, 9.709, 13.541], [7.729, 9.397, 19.401], [8.554, 6.669, 15.609], [6.606, 8.126, 20.12], [0.291, 6.388, 17.42], [6.068, 6.557, 17.716], [3.132, 4.426, 13.23], [1.876, 3.818, 15.732], [3.191, 2.443, 21.296], [9.254, 7.639, 17.061], [6.647, 1.981, 17.579], [6.733, 4.391, 16.036], [1.028, 9.039, 11.828], [8.915, 0.82, 15.747]]}, "run_times": ["melt and quench of 2 cells with the learned potential PET-MAD, 64 runs (164 atoms): 2,657 to 6,683 s each on 4 vCPUs (AMD EPYC, Intel Xeon).", "r²SCAN relaxation, 128 runs (164 atoms): 102 to 1,099 s each on 16 vCPUs (AMD EPYC, Intel Xeon).", "HSE06 single point, 4 runs (164 atoms): 450 to 1,037 s each on 16 vCPUs (AMD EPYC, Intel Xeon)."]}